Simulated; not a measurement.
{"material": "amorphous SiO₂/largely crystalline HfO₂ with an oxide layer of 75% Mg and 25% Ga", "family": "dipole layers between amorphous silica and largely crystalline hafnia", "design": {"dopant": "Ga", "codopant": "Mg", "share": 75}, "added_cations_1e14_per_cm2": {"Ga": 1.81, "Mg": 5.44}, "method": "Learned potentials made this structure. NEP89 quenched the two films, and PET-MAD relaxed them, and then, with every mass set to 25 u, melted the middle of the stack at 5000 K, held it at 3200 K for 4.5 ps, cooled it to 1400 K in 9 ps and then to 100 K, and relaxed it. r²SCAN at 500 eV (PAW, Γ point, dipole correction) then relaxed it for up to 12 steps, towards 0.12 eV/Å. Atoms tagged 0 stayed where the potentials put them, and those tagged 2 moved as one body. The undoped stacks' and crystalline oxides' values were calculated beforehand in the DFT code, with the same PAW files. A threshold shift is the vacuum step of a blank, which is the same stack with a layer of HfO₂, less this stack's.", "check_against_measurements": "This method missed its check: for six elements, differences between mean shifts were 0.32 V off, where 0.25 was allowed and predicting no change gives 0.44. That supports a large change's direction, and not its size. The other quantities are unchecked. No measured shift was compared for Ga.", "limits": "There is no silicon channel, gate metal or fixed charge, and the layer was put at the interface by hand. The potentials have no explicit long-range electrostatics. PET-MAD's energies favour large dipoles more than r²SCAN's do, so it probably exaggerates differences between layers. The slab's free faces can set its gap. The melt's height is fixed by an assumed volume for each oxide, which the added thickness mostly repeats.", "note": "This is one small glass. Its step scatters from glass to glass by 0.6 to 1.2 V, depending on the layer, so only the mean of many is a prediction. A state's shares are as the DFT code divides it among the atoms, and another division would give other shares.", "zero_of_the_shifts": "The blank only adds HfO₂ to HfO₂, which should shift nothing, yet its vacuum step lies 0.26 ± 0.05 V from that of the stack with no layer, for an unknown cause. So the zero of these shifts is unsure by about that much, and those from the blank were mostly more negative than the measured ones. This layer's mean shift is negative from the blank and positive from the stack with no layer, so the calculation doesn't show which way it moves a threshold.", "threshold_shift_of_all_cells_V": {"mean": -0.257, "standard_error": 0.077, "cells": 128, "mean_from_the_stack_with_no_layer": 0.007}, "r2SCAN": {"vacuum_step_hafnia_less_silica_eV": -1.944, "slab_gap_eV": 3.786, "highest_filled_state_shares": {"O": 0.95, "Si": 0.02, "Hf": 0.01, "Mg": 0.02, "Ga": 0.0}, "lowest_empty_state_shares": {"O": 0.4, "Si": 0.0, "Hf": 0.6, "Mg": 0.0, "Ga": 0.0}, "threshold_shift_V": 0.516, "largest_force_left_eV_per_angstrom": 0.09, "dopants": {"Ga": {"effective_coordination_number": 4.28, "oxygen_bond_angstrom": 1.881, "share_of_its_oxygens_on_Si": 0.78, "share_of_its_oxygens_on_Hf": 0.22}, "Mg": {"effective_coordination_number": 4.38, "oxygen_bond_angstrom": 2.052, "share_of_its_oxygens_on_Si": 0.71, "share_of_its_oxygens_on_Hf": 0.43}}, "Si_O_Si_bridges": 39, "oxygens_on_one_Si": 18, "O_O_bonds": 0}, "structure_from_the_learned_potentials": {"cell_angstrom": [10.5, 10.5, 28.0], "elements": "O Si Si Si O O O Si O O O Si Si O Si O Si Si Si O Si O O Si O O O Si Si O O O O O Si O O Si O O Si O O O O Si O O Si O O O O Si O Si O O O Si Si O O Si O O O O O O O O O O O O O O O Hf O O O Hf O O O Hf O O Hf O Hf O O O O Hf O O O Hf O O Hf O O Hf Hf Hf O O O Hf O Hf O O O O O Hf Hf Hf Hf O O O Hf Hf O O Hf O O O Hf Hf Hf O Hf O O O O O O O O Mg O O O Mg Mg Mg Ga O Mg Mg Ga", "tags": "00111100000110111001000110100110001110100111110011010100111110001101111012212111111212121221211121122221122121122121221212122111122212221121222111111111111111111", "positions_angstrom": [[3.377, 3.662, 5.816], [4.443, 4.417, 6.8], [7.221, 6.635, 8.943], [0.499, 1.432, 15.407], [5.962, 7.922, 13.225], [1.248, 6.143, 11.74], [4.053, 10.207, 8.265], [3.452, 9.07, 7.262], [10.32, 10.194, 5.63], [0.429, 7.787, 6.913], [9.6, 4.135, 7.128], [2.614, 9.929, 12.073], [4.162, 0.383, 9.753], [0.727, 4.237, 5.172], [3.369, 5.125, 14.834], [3.518, 1.89, 9.71], [0.766, 7.673, 11.312], [1.226, 7.245, 8.262], [0.24, 4.218, 8.246], [2.8, 4.616, 13.306], [5.361, 7.169, 6.744], [0.87, 9.965, 8.085], [9.397, 2.346, 5.139], [8.438, 4.713, 14.35], [0.574, 1.344, 10.022], [4.699, 8.564, 6.358], [7.717, 3.368, 11.299], [9.644, 3.925, 5.541], [10.428, 0.563, 8.76], [1.73, 8.587, 12.226], [9.212, 10.186, 9.478], [4.219, 6.012, 6.677], [7.773, 5.666, 7.772], [6.551, 6.678, 5.752], [0.417, 1.479, 11.654], [5.282, 3.577, 10.677], [10.021, 3.987, 9.655], [0.819, 9.331, 6.585], [1.345, 2.528, 14.656], [2.749, 7.837, 8.1], [1.814, 3.294, 6.019], [8.226, 7.773, 9.461], [0.41, 3.03, 12.103], [1.646, 0.718, 12.387], [6.095, 5.276, 12.579], [2.718, 5.411, 11.845], [6.019, 4.172, 6.408], [0.948, 5.666, 8.358], [8.695, 8.958, 10.484], [5.548, 0.439, 10.566], [9.992, 1.498, 7.506], [7.39, 3.534, 14.369], [1.41, 1.772, 5.609], [3.916, 3.439, 9.818], [2.364, 9.515, 6.134], [7.235, 5.285, 6.262], [3.836, 10.103, 13.091], [2.83, 4.352, 10.629], [0.846, 7.811, 9.718], [6.505, 4.48, 11.209], [5.147, 6.566, 12.979], [4.112, 3.984, 8.325], [5.928, 7.349, 8.272], [10.37, 1.303, 5.925], [6.879, 5.672, 10.19], [9.475, 0.848, 12.097], [1.483, 3.366, 7.617], [4.377, 6.346, 14.418], [3.112, 9.934, 10.553], [9.379, 4.944, 12.998], [3.935, 6.503, 11.852], [8.346, 4.826, 5.146], [5.026, 3.816, 18.691], [3.409, 5.303, 21.044], [10.407, 0.052, 21.04], [8.728, 1.856, 19.126], [6.907, 7.83, 20.853], [1.952, 3.85, 18.388], [4.307, 4.296, 15.87], [3.418, 7.959, 18.714], [5.189, 6.575, 19.2], [10.064, 4.519, 18.086], [3.318, 1.344, 17.297], [10.408, 3.829, 22.429], [1.558, 6.625, 19.195], [8.656, 2.536, 22.8], [7.227, 4.223, 17.562], [1.658, 1.166, 21.323], [1.631, 1.369, 19.24], [5.157, 7.788, 22.809], [3.409, 3.828, 22.426], [6.618, 9.201, 16.758], [5.16, 1.165, 21.323], [10.342, 6.907, 17.109], [3.398, 6.371, 17.398], [7.056, 1.286, 17.029], [3.406, 2.577, 20.84], [8.458, 10.227, 16.677], [5.243, 1.317, 19.077], [1.662, 4.976, 22.86], [3.408, 0.05, 21.037], [8.658, 6.421, 21.34], [1.657, 2.535, 22.794], [6.915, 0.799, 13.251], [1.392, 5.569, 17.465], [8.658, 10.232, 22.857], [10.409, 5.305, 21.048], [6.804, 8.029, 18.681], [10.407, 9.085, 22.436], [1.734, 10.484, 17.51], [3.4, 9.298, 17.092], [5.158, 2.534, 22.795], [10.4, 2.581, 20.842], [8.641, 5.625, 17.017], [5.158, 4.974, 22.859], [10.242, 8.163, 18.719], [10.399, 7.832, 20.854], [8.655, 7.789, 22.815], [1.652, 9.076, 18.965], [6.907, 2.578, 20.841], [6.731, 6.712, 17.098], [8.657, 1.168, 21.326], [6.884, 2.567, 18.631], [5.16, 6.417, 21.337], [6.909, 3.828, 22.428], [8.421, 9.272, 18.62], [5.125, 9.13, 18.908], [0.348, 1.733, 17.034], [5.072, 0.076, 17.218], [3.408, 9.084, 22.432], [6.91, 5.304, 21.045], [1.659, 10.231, 22.854], [0.051, 2.736, 18.734], [5.157, 10.23, 22.855], [1.655, 7.789, 22.807], [8.66, 4.976, 22.861], [5.225, 5.347, 17.438], [3.432, 2.598, 18.776], [6.908, 9.083, 22.435], [1.882, 5.361, 15.461], [1.658, 6.418, 21.337], [6.909, 0.05, 21.04], [3.406, 7.828, 20.852], [8.595, 6.72, 19.091], [7.598, 9.594, 11.451], [9.623, 4.48, 15.507], [7.904, 6.121, 15.021], [9.446, 1.029, 15.059], [9.753, 8.219, 11.542], [6.464, 1.948, 14.802], [4.949, 0.87, 15.393], [1.535, 0.149, 15.429], [10.35, 9.651, 17.25], [6.971, 7.866, 15.027], [5.762, 9.781, 12.401], [7.32, 1.197, 11.303], [9.505, 3.996, 11.391], [8.352, 9.28, 14.861], [3.194, 0.8, 14.554], [0.678, 4.226, 14.058], [8.598, 0.082, 13.554]]}, "structure_after_r2SCAN": {"cell_angstrom": [10.5, 10.5, 28.0], "elements": "O Si Si Si O O O Si O O O Si Si O Si O Si Si Si O Si O O Si O O O Si Si O O O O O Si O O Si O O Si O O O O Si O O Si O O O O Si O Si O O O Si Si O O Si O O O O O O O O O O O O O O O Hf O O O Hf O O O Hf O O Hf O Hf O O O O Hf O O O Hf O O Hf O O Hf Hf Hf O O O Hf O Hf O O O O O Hf Hf Hf Hf O O O Hf Hf O O Hf O O O Hf Hf Hf O Hf O O O O O O O O Mg O O O Mg Mg Mg Ga O Mg Mg Ga", "tags": "00111100000110111001000110100110001110100111110011010100111110001101111012212111111212121221211121122221122121122121221212122111122212221121222111111111111111111", "positions_angstrom": [[3.377, 3.662, 5.816], [4.443, 4.417, 6.8], [7.193, 6.608, 8.94], [0.287, 1.236, 15.159], [5.71, 7.884, 13.097], [1.108, 6.065, 11.696], [4.053, 10.207, 8.265], [3.452, 9.07, 7.262], [10.32, 10.194, 5.63], [0.429, 7.787, 6.913], [9.6, 4.135, 7.128], [2.468, 9.896, 12.034], [4.057, 0.357, 9.748], [0.727, 4.237, 5.172], [3.192, 4.972, 14.634], [3.421, 1.855, 9.666], [0.71, 7.62, 11.302], [1.226, 7.245, 8.262], [0.24, 4.218, 8.246], [2.712, 4.44, 13.112], [5.361, 7.169, 6.744], [0.87, 9.965, 8.085], [9.397, 2.346, 5.139], [8.256, 4.614, 14.149], [0.536, 1.382, 9.992], [4.699, 8.564, 6.358], [7.564, 3.316, 11.178], [9.644, 3.925, 5.541], [10.428, 0.563, 8.76], [1.706, 8.487, 12.221], [9.214, 10.142, 9.456], [4.219, 6.012, 6.677], [7.773, 5.666, 7.772], [6.551, 6.678, 5.752], [0.256, 1.466, 11.602], [5.106, 3.556, 10.708], [9.976, 3.973, 9.619], [0.819, 9.331, 6.585], [1.202, 2.371, 14.527], [2.749, 7.837, 8.1], [1.814, 3.294, 6.019], [8.208, 7.722, 9.487], [0.264, 3.013, 12.07], [1.418, 0.619, 12.343], [5.964, 5.263, 12.51], [2.563, 5.308, 11.712], [6.019, 4.172, 6.408], [0.948, 5.666, 8.358], [8.683, 8.934, 10.46], [5.439, 0.389, 10.567], [9.992, 1.498, 7.506], [7.201, 3.446, 14.142], [1.41, 1.772, 5.609], [3.796, 3.401, 9.77], [2.364, 9.515, 6.134], [7.235, 5.285, 6.262], [3.681, 10.157, 13.026], [2.627, 4.286, 10.472], [0.816, 7.805, 9.714], [6.368, 4.446, 11.157], [4.945, 6.503, 12.852], [4.112, 3.984, 8.325], [5.928, 7.349, 8.272], [10.37, 1.303, 5.925], [6.773, 5.626, 10.141], [9.275, 0.903, 11.948], [1.483, 3.366, 7.617], [4.17, 6.237, 14.284], [2.962, 9.929, 10.508], [9.17, 4.934, 12.817], [3.774, 6.404, 11.698], [8.346, 4.826, 5.146], [4.793, 3.599, 18.418], [3.185, 5.084, 20.757], [10.184, -0.167, 20.754], [8.5, 1.628, 18.866], [6.684, 7.611, 20.567], [1.716, 3.62, 18.09], [4.106, 4.091, 15.639], [3.2, 7.75, 18.436], [4.969, 6.365, 18.934], [9.834, 4.315, 17.856], [3.053, 1.16, 16.988], [10.185, 3.61, 22.143], [1.348, 6.4, 18.924], [8.433, 2.316, 22.514], [6.997, 4.05, 17.334], [1.434, 0.946, 21.037], [1.41, 1.149, 18.959], [4.934, 7.568, 22.523], [3.185, 3.608, 22.14], [6.404, 9.056, 16.512], [4.936, 0.946, 21.037], [10.133, 6.706, 16.854], [3.178, 6.166, 17.139], [6.915, 1.154, 16.729], [3.183, 2.357, 20.554], [8.277, 10.065, 16.396], [5.024, 1.106, 18.762], [1.438, 4.756, 22.574], [3.184, -0.17, 20.751], [8.434, 6.202, 21.054], [1.434, 2.316, 22.508], [6.744, 0.714, 13.148], [1.159, 5.354, 17.203], [8.435, 10.013, 22.571], [10.185, 5.086, 20.762], [6.578, 7.859, 18.42], [10.184, 8.866, 22.15], [1.508, 10.265, 17.242], [3.195, 9.105, 16.837], [4.934, 2.315, 22.509], [10.177, 2.361, 20.556], [8.42, 5.448, 16.812], [4.935, 4.755, 22.573], [10.026, 7.961, 18.439], [10.176, 7.613, 20.568], [8.432, 7.57, 22.529], [1.432, 8.854, 18.697], [6.683, 2.359, 20.554], [6.489, 6.548, 16.845], [8.434, 0.949, 21.04], [6.668, 2.365, 18.35], [4.937, 6.198, 21.051], [6.686, 3.608, 22.142], [8.214, 9.069, 18.346], [4.898, 8.921, 18.67], [0.066, 1.494, 16.786], [4.844, -0.111, 16.939], [3.185, 8.864, 22.146], [6.686, 5.084, 20.759], [1.436, 10.011, 22.568], [-0.181, 2.526, 18.462], [4.933, 10.011, 22.569], [1.432, 7.57, 22.521], [8.436, 4.757, 22.575], [5.02, 5.15, 17.197], [3.199, 2.389, 18.483], [6.685, 8.864, 22.149], [1.683, 5.19, 15.213], [1.435, 6.199, 21.051], [6.685, -0.169, 20.754], [3.182, 7.609, 20.566], [8.368, 6.512, 18.818], [7.578, 9.536, 11.472], [9.436, 4.31, 15.293], [7.74, 6.003, 14.846], [9.259, 0.827, 14.772], [9.728, 8.23, 11.545], [6.349, 1.851, 14.68], [4.778, 0.809, 15.214], [1.327, -0.036, 15.18], [10.146, 9.424, 16.971], [6.759, 7.715, 14.857], [5.563, 9.775, 12.364], [7.151, 1.242, 11.255], [9.35, 3.943, 11.286], [8.149, 9.099, 14.63], [2.96, 0.904, 14.45], [0.487, 4.069, 13.895], [8.382, -0.163, 13.246]]}, "run_times": ["melt and quench of 2 cells with the learned potential PET-MAD, 64 runs (161 atoms): 2,047 to 5,762 s each on 4 vCPUs (AMD EPYC, Intel Xeon).", "r²SCAN relaxation, 128 runs (161 atoms): 95 to 1,109 s each on 16 vCPUs (AMD EPYC, Intel Xeon).", "HSE06 single point, 4 runs (161 atoms): 437 to 727 s each on 16 vCPUs (AMD EPYC, Intel Xeon)."]}